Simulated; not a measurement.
{"formula": "Rb3Nb2AsSe11", "space_group": "Cc", "property": "formation and cohesive energy", "units": {"formation energy": "eV per atom", "cohesive energy": "eV per atom"}, "notes": ["The measured volume is a single paper's, mostly at room temperature, and other papers' can differ from it by 1 or 2%.", "These energies are for 0 K, without zero-point motion, and without spin–orbit coupling unless their method names it.", "The starting structure is a measured one from the Crystallography Open Database, with 34 atoms in the primitive cell.", "A method without structure_from relaxed the crystal itself. Its time sums all of its runs on this crystal, with any search of magnetic orders. A method with structure_from starts from that ground state, whose runs its time leaves out, and so does one with relaxed_again_from, which then relaxes the crystal by its own method. Runs on elements and free atoms, which many crystals share, are mostly left out too. Machines differ, so like runs' times can differ severalfold. K-points are counted before symmetry."], "calculated": {"the local density approximation": [{"method": "LDA", "program": "our DFT code", "notes": ["Its PAW files were made for PBE, and in tests two programs' LDA formation energies typically differed by 0.01 eV per atom, and by 0.02 in oxides."], "values": {"formation energy": -0.734}, "volume_above_measured_percent": -7.9, "vCPU_hours": 0.95, "longest_run": "Our DFT code, LDA relaxation (34 atoms, 12 k-points, 10 steps): 49 s on 16 vCPUs (Intel Xeon)"}], "GGAs": [{"method": "AM05", "program": "VASP 6.6.1", "values": {"formation energy": -0.734}, "volume_above_measured_percent": 5.1}, {"method": "BLYP", "program": "our DFT code", "caution": "Some of these results are doubtful; see the notes after them.", "values": {"formation energy": -0.774}, "volume_above_measured_percent": 23.2, "vCPU_hours": 1.5, "longest_run": "Our DFT code, BLYP relaxation (34 atoms, 12 k-points, 12 steps): 84 s on 16 vCPUs (AMD EPYC)", "notes_on_the_results": {"notes": ["Its relaxation moved far from the starting structure, so its bonding may differ from the real crystal's."]}}, {"method": "PBE", "program": "VASP 6.6.1", "values": {"formation energy": -0.75}, "volume_above_measured_percent": 9.6}, {"method": "PBE", "program": "our DFT code", "values": {"formation energy": -0.752}, "volume_above_measured_percent": 9.6, "vCPU_hours": 1.3, "longest_run": "Our DFT code, PBE single point with band energies (34 atoms, 12 k-points, bands at 35 k-points): 90 s on 16 vCPUs (Intel Xeon)"}, {"method": "PBEsol", "program": "our DFT code", "values": {"formation energy": -0.731}, "volume_above_measured_percent": -1.4, "vCPU_hours": 1.4, "longest_run": "Our DFT code, PBEsol single point with band energies (34 atoms, 12 k-points, bands at 47 k-points): 84 s on 16 vCPUs (Intel Xeon)"}, {"method": "PBEsol", "program": "VASP 6.6.1", "values": {"formation energy": -0.729}, "volume_above_measured_percent": -1.0}, {"method": "revPBE", "program": "our DFT code", "values": {"formation energy": -0.72}, "volume_above_measured_percent": 21.8, "vCPU_hours": 1.8, "longest_run": "Our DFT code, revPBE single point with band energies (34 atoms, 12 k-points, bands at 35 k-points): 96 s on 16 vCPUs (Intel Xeon)"}, {"method": "RPBE", "program": "our DFT code", "values": {"formation energy": -0.714}, "volume_above_measured_percent": 24.3, "vCPU_hours": 1.5, "longest_run": "Our DFT code, RPBE single point with band energies (34 atoms, 12 k-points, bands at 29 k-points): 98 s on 16 vCPUs (Intel Xeon)"}], "GGAs with dispersion forces": [{"method": "BEEF-vdW", "program": "VASP 6.6.1", "values": {"formation energy": -0.756}, "volume_above_measured_percent": 11.0}, {"method": "optB86b-vdW", "program": "VASP 6.6.1", "values": {"formation energy": -0.756}, "volume_above_measured_percent": -0.8}, {"method": "optB88-vdW", "program": "VASP 6.6.1", "values": {"formation energy": -0.779}, "volume_above_measured_percent": 1.0}, {"method": "PBE+D3", "program": "our DFT code", "values": {"formation energy": -0.72}, "volume_above_measured_percent": -2.3, "vCPU_hours": 0.88, "longest_run": "Our DFT code, PBE+D3 single point with band energies (34 atoms, 12 k-points, bands at 59 k-points): 47 s on 16 vCPUs (AMD EPYC)"}, {"method": "rev-vdW-DF2", "program": "VASP 6.6.1", "values": {"formation energy": -0.745}, "volume_above_measured_percent": -0.4}, {"method": "revPBE+D3", "program": "our DFT code", "values": {"formation energy": -0.687}, "volume_above_measured_percent": -4.2, "vCPU_hours": 1.0, "longest_run": "Our DFT code, revPBE+D3 single point with band energies (34 atoms, 12 k-points, bands at 59 k-points): 74 s on 16 vCPUs (Intel Xeon)"}, {"method": "rVV10", "program": "VASP 6.6.1", "values": {"formation energy": -0.721}, "volume_above_measured_percent": 2.2}, {"method": "vdW-DF-cx", "program": "VASP 6.6.1", "values": {"formation energy": -0.742}, "volume_above_measured_percent": -1.8}, {"method": "vdW-DF2", "program": "VASP 6.6.1", "values": {"formation energy": -0.775}, "volume_above_measured_percent": 12.6}, {"method": "vdW-DF3-opt2", "program": "VASP 6.6.1", "values": {"formation energy": -0.743}, "volume_above_measured_percent": -1.8}], "meta-GGAs": [{"method": "LAK", "program": "VASP 6.6.1", "values": {"formation energy": -0.855}, "volume_above_measured_percent": 7.1}, {"method": "MS2", "program": "VASP 6.6.1", "values": {"formation energy": -0.798}, "volume_above_measured_percent": 3.6}, {"method": "revTPSS", "program": "VASP 6.6.1", "notes": ["In our tests this functional took one or more elements, which it isn't run on, to energies that seem too low by over 0.1 eV per atom. A compound could do the same."], "values": {"formation energy": -0.79}, "volume_above_measured_percent": 4.5}, {"method": "r²SCAN", "program": "our DFT code", "values": {"formation energy": -0.879, "cohesive energy": 3.57}, "volume_above_measured_percent": 4.9, "vCPU_hours": 0.95, "longest_run": "Our DFT code, r²SCAN single point with band energies (34 atoms, 12 k-points, bands at 49 k-points): 56 s on 16 vCPUs (AMD EPYC)", "notes_on_the_results": {"notes": ["Its formation energy is from bcc Rb (space group Im-3m), bcc Nb (space group Im-3m), black As (space group Cmce, not its usual form) and trigonal Se (space group P3_121)."]}}, {"method": "r²SCAN", "program": "VASP 6.6.1", "values": {"formation energy": -0.881, "cohesive energy": 3.57}, "volume_above_measured_percent": 4.8, "notes_on_the_results": {"notes": ["Its formation energy is from bcc Rb (space group Im-3m), bcc Nb (space group Im-3m), black As (space group Cmce, not its usual form) and trigonal Se (space group P3_121)."]}}, {"method": "r²SCAN", "program": "ABINIT 10.8.3", "values": {"formation energy": -0.878}, "volume_above_measured_percent": 5.1, "notes_on_the_results": {"notes": ["Its formation energy is from bcc Rb (space group Im-3m), bcc Nb (space group Im-3m), black As (space group Cmce, not its usual form) and trigonal Se (space group P3_121)."]}}, {"method": "r²SCAN+D3", "program": "our DFT code", "values": {"formation energy": -0.87}, "volume_above_measured_percent": -0.2, "vCPU_hours": 1.7, "longest_run": "Our DFT code, r²SCAN+D3 single point with band energies (34 atoms, 12 k-points, bands at 56 k-points): 1.8 min on 16 vCPUs (Intel Xeon)"}, {"method": "r²SCAN+D4", "program": "our DFT code", "values": {"formation energy": -0.865}, "volume_above_measured_percent": 1.7, "vCPU_hours": 1.5, "longest_run": "Our DFT code, r²SCAN+D4 single point with band energies (34 atoms, 12 k-points, bands at 49 k-points): 76 s on 16 vCPUs (Intel Xeon)"}, {"method": "r²SCAN+rVV10", "program": "our DFT code", "values": {"formation energy": -0.872, "cohesive energy": 3.74}, "volume_above_measured_percent": -0.3, "vCPU_hours": 1.2, "longest_run": "Our DFT code, r²SCAN+rVV10 single point with band energies (34 atoms, 12 k-points, bands at 56 k-points): 64 s on 16 vCPUs (AMD EPYC)"}], "hybrid functionals": [{"method": "B3LYP", "program": "our DFT code", "values": {"formation energy": -0.864}, "volume_above_measured_percent": 17.9, "vCPU_hours": 4.9, "longest_run": "Our DFT code, B3LYP relaxation (34 atoms, 9 k-points, 10 steps): 5.1 min on 32 vCPUs (Intel Xeon)"}, {"method": "HSE06", "program": "our DFT code", "values": {"formation energy": -0.839}, "volume_above_measured_percent": 7.6, "vCPU_hours": 4.7, "longest_run": "Our DFT code, HSE06 relaxation (34 atoms, 9 k-points, 10 steps): 4.5 min on 32 vCPUs (AMD EPYC)"}, {"method": "HSE06", "program": "VASP 6.6.1", "values": {"formation energy": -0.851}, "volume_above_measured_percent": 6.1}, {"method": "HSE06+D3", "program": "our DFT code", "values": {"formation energy": -0.83}, "volume_above_measured_percent": -6.6, "vCPU_hours": 3.3, "longest_run": "Our DFT code, HSE06+D3 relaxation (34 atoms, 9 k-points, 8 steps): 1.9 min on 32 vCPUs (AMD EPYC)"}, {"method": "HSEsol", "program": "our DFT code", "values": {"formation energy": -0.845}, "volume_above_measured_percent": -0.2, "vCPU_hours": 19, "longest_run": "Our DFT code, HSEsol relaxation (34 atoms, 9 k-points, 8 steps): 26 min on 32 vCPUs (AMD EPYC)"}, {"method": "PBE0", "program": "our DFT code", "values": {"formation energy": -0.851}, "volume_above_measured_percent": 7.4, "vCPU_hours": 4.9, "longest_run": "Our DFT code, PBE0 relaxation (34 atoms, 9 k-points, 10 steps): 3.4 min on 32 vCPUs (AMD EPYC)"}, {"method": "r²SCAN0", "program": "our DFT code", "values": {"formation energy": -0.931}, "volume_above_measured_percent": 4.3, "vCPU_hours": 3.9, "longest_run": "Our DFT code, r²SCAN0 relaxation (34 atoms, 9 k-points, 8 steps): 3.0 min on 32 vCPUs (AMD EPYC)"}, {"method": "r²SCANh", "program": "our DFT code", "values": {"formation energy": -0.901}, "volume_above_measured_percent": 4.7, "vCPU_hours": 3.9, "longest_run": "Our DFT code, r²SCANh relaxation (34 atoms, 9 k-points, 8 steps): 2.2 min on 32 vCPUs (AMD EPYC)"}]}, "without_a_value": [{"methods": ["SCAN in VASP"], "why": "Our set-up doesn't run it."}, {"methods": ["r²SCAN-L in VASP"], "why": "Our set-up doesn't run it."}, {"methods": ["OFR2 in VASP"], "why": "Our set-up doesn't run it."}]}